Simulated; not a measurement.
{"formula": "Mn2Cu3Au4", "space_group": "C2/m", "property": "magnetic ground state among collinear orders", "method": {"name": "r²SCAN", "program": "dft", "known_error": "On metals of V to Ni other than oxides and halides in our tests, it told rightly whether a magnet has a net moment or is an antiferromagnet in 82 of 96, made strong magnets' net moments 14% too large on average, and gave moments to 13 of 22 that have no magnetic order. Its competing phases and elements may have used any of our builds. Put on one zero, their energies agreed within 0.13 meV per atom in nine of ten, but about one magnetic run in fifty ended in another state."}, "notes": ["The moments are spins alone, and a site's is that within a sphere whose radius is about 0.4 of its atom's shortest bond.", "A label such as Au1 counts that element's sites, in the structure's order.", "The values with spin–orbit coupling rest on a further run, with no atom moved and the spins started along c. All the others leave it out.", "Moments that are too large can reverse the polarisation's sign, as they do in iron.", "In our tests r²SCAN made most magnetic metals' net moments too large, a few by over half. A weak moment can be several times too large, and even a large one may not be real."], "caution": "Some of these results are doubtful; see the notes after them.", "structure": {"cell": {"a": 8.633, "b": 3.952, "c": 8.284, "beta": 107.22}, "sites": [["Mn", "4i", 0.3199, 0, 0.7693], ["Cu", "2a", 0, 0, 0], ["Cu", "4i", 0.34, 0, 0.4485], ["Au", "4i", 0.0197, 0, 0.3382], ["Au", "4i", 0.3407, 0, 0.1118]], "relaxed_in": "r²SCAN", "starting_structure": "a calculated one from the Alexandria database"}, "values": {"magnetic_order": "ferromagnetic", "kind_of_order_is_decided_in_this_method": false, "net_moment_μB_per_formula_unit": 8.65, "magnetisation_T": 0.75, "site_moments_μB": {"Mn": 4.14, "Au1": 0.05, "Au2": 0.07}, "spin_polarisation_at_fermi_level_percent": -2, "with_spin_orbit": {"sizes_of_spin_moments_μB": {"Mn": 4.13}, "net_spin_moment_μB_per_formula_unit": 8.65}, "without_it_on_the_same_k_points": {"sizes_of_spin_moments_μB": {"Mn": 4.14}, "net_spin_moment_μB_per_formula_unit": 8.68}, "list_of_orders": [{"order": "parallel spins", "energy_meV_per_magnetic_atom": 0}, {"order": "spins opposed in none of the Mn–Mn pairs at 3.95 Å, all at 4.15 Å, none at 4.70 Å and none at 4.75 Å", "energy_meV_per_magnetic_atom": 0.4}, {"order": "spins opposed in none of the Mn–Mn pairs at 3.95 Å, all at 4.15 Å, none at 4.70 Å and all at 4.75 Å", "energy_meV_per_magnetic_atom": 32}, {"order": "spins opposed in all of the Mn–Mn pairs at 3.95 Å, none at 4.15 Å, half at 4.70 Å and half at 4.75 Å", "energy_meV_per_magnetic_atom": 32}]}, "ground_state": {"method": "r²SCAN", "program": "dft", "energy_above_hull_meV_per_atom": 34}, "notes_on_the_results": {"notes": ["By their coarse meshes of k-points, the list's energies can be several meV off.", "The polarisation is averaged over about 0.1 eV, and is negative since it favours the minority spin.", "The magnetic order is undecided, since the lowest states are too close to rank with confidence. One of them has opposed spins and no net moment, and the values are for another.", "This is the lowest state found from 13 collinear starts. The list's distances and energies, per Mn, are from rougher runs with fewer k-points, on the structure relaxed from parallel spins. With the two compared states relaxed and with the full k-points, the best other state lies 1.5 meV per Mn higher. The list leaves out further states, from +34 up."]}}